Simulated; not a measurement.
{"formula": "La3Mg2Au2Si4", "space_group": "Immm", "property": "electric field gradients and quadrupole couplings", "method": {"name": "r²SCAN", "program": "dft", "known_error": "These runs use's own PAW data, which differ from the ground state's."}, "notes": ["The gradients are for atoms at rest. Vzz is the tensor's principal value of largest size. A coupling is the size of eQVzz/h, for the isotope's tabulated quadrupole moment Q (Stone, IAEA, INDC(NDS)-0833, 2021). A site's number counts its element's sites in the structure's order.", "Spin–orbit coupling is left out, which can move the gradients at and beside Au. In our tests it moved some heavy elements' by next to nothing, and Bi's in Bi₂Se₃ by over half."], "caution": "Some of these results are doubtful; see the notes after them.", "structure": {"cell": {"a": 4.356, "b": 4.361, "c": 26.162}, "sites": [["La", "2a", 0, 0, 0], ["La", "4j", 0.5, 0, 0.3607], ["Mg", "4i", 0, 0, 0.25], ["Au", "4j", 0.5, 0, 0.0911], ["Si", "4i", 0, 0, 0.4543], ["Si", "4j", 0.5, 0, 0.1867]], "relaxed_in": "r²SCAN", "starting_structure": "a calculated one from the Open Quantum Materials Database"}, "values": {"sites": {"La1": {"Vzz_1e21_V_per_m2": -2.63, "asymmetry": 0.75, "isotope": "139La", "quadrupole_coupling_size_MHz": 13.1, "highest_NQR_line_MHz": 2.64}, "La2": {"Vzz_1e21_V_per_m2": 4.4, "asymmetry": 0.81, "isotope": "139La", "quadrupole_coupling_size_MHz": 21.9, "highest_NQR_line_MHz": 4.38}, "Mg": {"Vzz_1e21_V_per_m2": -0.72, "asymmetry": 0.12, "isotope": "25Mg", "quadrupole_coupling_size_MHz": 3.44, "highest_NQR_line_MHz": 1.03}, "Au": {"Vzz_1e21_V_per_m2": 29.4, "asymmetry": 0.31, "Vzz_axis": "along a", "isotope": "197Au", "quadrupole_coupling_size_MHz": 389, "highest_NQR_line_MHz": 198}, "Si1": {"Vzz_1e21_V_per_m2": -1.49, "asymmetry": 0.82}, "Si2": {"Vzz_1e21_V_per_m2": 1.79, "asymmetry": 0.11}}}, "ground_state": {"method": "r²SCAN", "program": "dft", "energy_above_hull_meV_per_atom": 25, "magnetic_order": "none"}, "notes_on_the_results": {"notes": ["By Löwdin's projections in the DFT code, Au's d orbitals hold 9.53 electrons, and dxy + dx²−y² − (dxz + dyz)/2 − dz² is −0.05, with z along the axis of Vzz. These counts move charge from anions to cations, so they compare only between sites with like neighbours, and to about 0.03 electron. A positive imbalance makes Vzz more positive, but uneven p orbitals, which aren't counted, often outweigh it.", "The gradient at Au is less sure than the known error says. Those of linear gold(I) were 11 to 38% too small, and those of square-planar gold(III) up to 1.9 mm/s off, most of all where the measured one is near zero.", "At La1, La2, Mg, Si1 and Si2, a coarser mesh of k-points may change the gradient by up to a quarter, or by 0.04 × 10²¹ V/m² where it is small.", "Where the asymmetry is near 1, Vzz's sign and axis say little."]}, "run_times": {"this_property": ["r²SCAN single point with electric field gradients (11 atoms, 768 k-points): 2.0 min on 4 vCPUs (Intel Xeon).", "r²SCAN single point with electric field gradients on a coarser k-mesh as a check (11 atoms, 400 k-points): 68 s on 4 vCPUs (Intel Xeon).", "r²SCAN single point (11 atoms, 400 k-points): 13 s on 16 vCPUs (AMD EPYC).", "Together these used 16 vCPU-minutes."]}}